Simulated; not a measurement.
{"formula": "Dy2O3", "space_group": "Ia-3", "property": "relaxed structure and ground state", "method": {"name": "r²SCAN0", "program": "our DFT code", "in_general": "The crystal is relaxed with density functional theory in our DFT code, a plane-wave PAW code, using r²SCAN0, a hybrid of r²SCAN with a quarter of exact exchange, with spin. DFT starts from a learned potential's guess (PET-MAD or PET-OMat) where that lies near the starting structure, and from the starting structure too where the guess goes far. A few collinear magnetic orders are tried wherever a moment survives, and the relaxation keeps the starting symmetry unless such an order lowers it. All this is at 0 K, for perfectly ordered crystals, without zero-point energy, spin–orbit coupling, a Hubbard U or long-range dispersion forces. Here r²SCAN relaxes each crystal first and searches its magnetic orders. r²SCAN0 then relaxes it again on a coarser k-mesh, and its energy is corrected to the usual mesh by the change that r²SCAN shows between the two. In HSE06, where we tested it, that leaves an error of about 2 meV per atom in an insulator, and up to 20 in a metal. Where both functionals give a crystal no moments and a gap of over 0.15 eV, and r²SCAN shows that the coarser mesh displaces its structure, that is corrected in the same way.", "caveats": ["Holding 4f in the core can leave false steps in formation energy against La and Lu, which keep it in the valence. We haven't measured them in r²SCAN0. A frozen 4f shell overstates the lanthanides' contraction. In our r²SCAN tests against measured cells, insulators' volumes were typically 2% too large with Pr or Nd and 1 to 2% too small with Dy to Tm, against 0.5% too large with Y, La or Lu.", "Our PAW files hold the 4f electrons of Dy in the core, as those of a trivalent ion, so its 4f moments and levels are left out unless a method treats that shell by name."]}, "notes": ["Dy is calculated as trivalent, with its 4f electrons held in the core, so their moment and levels are left out. Its PAW file is pslibrary's, regenerated by Quantum ESPRESSO 7.5's atomic code with an added f projector that was set by agreement with VASP.", "Holding 4f in the core can leave false steps in formation energy against La and Lu, which keep it in the valence. We haven't measured them in r²SCAN0. A frozen 4f shell overstates the lanthanides' contraction. In our r²SCAN tests against measured cells, insulators' volumes were typically 2% too large with Pr or Nd and 1 to 2% too small with Dy to Tm, against 0.5% too large with Y, La or Lu."], "structure": {"cell": {"a": 10.562}, "sites": [["Dy", "8a", 0, 0, 0], ["Dy", "24d", 0.2826, 0, 0.25], ["O", "48e", 0.0986, 0.1409, 0.6297]], "relaxed_in": "r²SCAN0", "starting_structure": "a calculated one from the Materials Project", "before_relaxation": {"space_group": "Ia-3", "cell": {"a": 10.665}, "sites": [["Dy", "8a", 0, 0, 0], ["Dy", "24d", 0.2821, 0, 0.25], ["O", "48e", 0.0989, 0.1411, 0.6293]]}}, "values": {"volume_Å3_per_atom": 14.73, "density_g_per_cm3": 8.41, "formation_energy_eV_per_atom": -3.944, "band_gap_eV": 6.56, "least_direct_gap_eV": 6.58, "magnetic_order_without_4f_moments": "none"}, "notes_on_the_results": {"notes": ["Relaxed Dy₂O₃: space group Ia-3, 40 atoms in the primitive cell, 14.73 Å³ per atom, 8.41 g/cm³", "Neighbours: Dy1 has 6 O at 2.27 Å [DyO₆ octahedron, angles 80 to 100°]. Dy2 has 6 O (2 at 2.24, 2 at 2.26 and 2 at 2.32 Å). O has 4 Dy at 2.24 to 2.32 Å. The shortest Dy–Dy distance is 3.50 Å.", "Formation energy: −3.944 eV per atom, from hcp Dy (space group P6_3/mmc, with weak ferromagnetic 5d moments in r²SCAN0) and O₂ molecules.", "Magnetism: no moments. Dy's 4f moment is left out, since its 4f electrons are held in the core.", "r²SCAN had relaxed the crystal to 14.88 Å³ per atom.", "Band gap (r²SCAN0): 6.56 eV, indirect, from a point near k = (0.5, 0, 0) to Γ. At their nearest, the two edges' k-points lie 0.30 Å⁻¹ apart. The least direct gap is 6.58 eV, at Γ. On this structure r²SCAN's gap is 4.54 eV, and its least direct gap is 4.56 eV. Here k is in the reciprocal axes of the conventional cell."]}, "run_times": {"this_calculation": ["The learned potential PET-OMat, first guess at the structure, which DFT may not use (40 atoms): 10 s on 4 vCPUs (Intel Xeon).", "Our DFT code, r²SCAN single point, 2 runs (40 atoms): 7 s (3×3×3 k-mesh, spin-polarised) and 7 s (4×4×4 k-mesh) on 16 vCPUs (AMD EPYC).", "Our DFT code, r²SCAN single point, 2 runs (40 atoms): 10 s (2×2×2 k-mesh) and 22 s (4×4×4 k-mesh) on 4 vCPUs (AMD EPYC).", "Our DFT code, r²SCAN relaxation (40 atoms, 3×3×3 k-mesh, 6 steps): 13 s on 16 vCPUs (AMD EPYC).", "Our DFT code, r²SCAN0 relaxation (40 atoms, 2×2×2 k-mesh, 5 steps): 6.0 min on 16 vCPUs (AMD EPYC).", "Our DFT code, r²SCAN single point with band energies, 2 runs (40 atoms, 3×3×3 k-mesh): 8 s (bands at 12 k-points) and 9 s (bands at 26 k-points) on 16 vCPUs (AMD EPYC).", "Our DFT code, r²SCAN0 single point with band energies (40 atoms, 2×2×2 k-mesh, bands at 1 k-point): 79 s on 16 vCPUs (AMD EPYC).", "Together these used 2.2 vCPU-hours."]}}